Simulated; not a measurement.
{"formula": "La7Mo7O30", "space_group": "R-3", "property": "lattice thermal conductivity", "of": {"temperature_K": 300}, "method": {"name": "the phonons' Boltzmann equation with three-phonon, four-phonon and isotope scattering but none by spins, and wave-like tunnelling between branches, on forces from r²SCAN+U", "program": "The DFT code, phono3py 4.13 and FourPhonon 1.3, with our own scripts for the force constants", "known_error": "In our test of r²SCAN near 300 K on 44 crystals that are bonded in three dimensions, it lay typically 13% above single crystals' measured values and 50% above polycrystals', and one in ten was off by a factor of 2. None of those was a metal or a magnet, or held hydrogen."}, "notes": ["The crystal is taken as perfectly ordered, and any mixing of its elements on one kind of site, as in a solid solution, would usually lower the conductivity, and greatly if their masses differ widely.", "The conductivity is a mean over directions, for the perfect lattice as it is at 0 K, whether or not that survives to this temperature.", "The force constants were fitted to the forces in 48 randomly displaced supercells, with Born charges found by perturbation theory with PBEsol+U, on the crystal as relaxed in that, with a U of 4.38 eV on Mo.", "The forces are those of the ferromagnetic state that was calculated, at 0 K. Heat that the spins carry is left out, and so is their scattering of phonons. That scattering would lower the lattice's part, above all where the spins are disordered. In our test at 300 K, MnF₂, MnO and MnTe, and NiO and Fe₂O₃ with a U, came out at 0.7 to 1.4 times their measured conductivities, but Cr₂O₃ at 3.4 times.", "The strongest bonds set the cubic forces' share, which says little of a loosely held atom.", "The carriers' medians are weighted by the heat that each mode carries, and that of the free path needn't be the product of the other two. These medians follow whichever modes still carry the heat, so more scattering can raise them.", "Branches are counted from the lowest at each wavevector.", "The phonons' mesh has 135 wavevectors, and a listed mode's share of the heat is that of all its equivalent wavevectors together. The modes nearest Γ also stand for the longer waves that the mesh misses, so their shares, and those of the lowest frequencies, depend on the mesh.", "Tunnelling between branches is in the conductivity, and is left out of the shares of the heat and of the medians.", "The grains' walls are taken to scatter every phonon. The values by axis within one grain have the bulk crystal's tunnelling.", "An element's sites are numbered in the order in which the structure lists them.", "The heat capacity and the diffusivity too are the vibrations' alone.", "Wavevectors q are in the reciprocal axes of the conventional cell. After ≡ comes the shortest equivalent one.", "The remaining notes are on the crystal's structure and ground state.", "The gap in r²SCAN+U may be too narrow, but a U on Mo or W can also open a gap in a crystal that is really a metal.", "r²SCAN+U can choose the wrong magnetic order, or give one to a crystal that really has none."], "caution": "The crystal's structure or ground state is in some doubt; see the notes after the results.", "structure": {"cell": {"a": 17.081, "c": 6.873}, "sites": [["La", "3a", 0, 0, 0], ["La", "18f", 0.0137, 0.2168, 0.3295], ["Mo", "3b", 0, 0, 0.5], ["Mo", "18f", 0.0088, 0.1965, 0.8292], ["O", "18f", 0.0373, 0.9279, 0.3048], ["O", "18f", 0.0421, 0.4224, 0.6622], ["O", "18f", 0.0522, 0.5936, 0.9737], ["O", "18f", 0.0557, 0.8831, 0.9595], ["O", "18f", 0.0952, 0.2391, 0.6397]], "relaxed_in": "r²SCAN+U (U = 2.7 eV on Mo)", "starting_structure": "a calculated one from the Materials Project"}, "values": {"conductivity_W_per_m_K": 2.1, "conductivity_by_axis_W_per_m_K": {"a": 2.0, "b": 2.0, "c": 2.3}, "isotopically_pure_conductivity_W_per_m_K": 2.1, "conductivity_in_100_nm_grains_W_per_m_K": 1.6, "conductivity_by_axis_within_one_100_nm_grain_W_per_m_K": {"a": 1.4, "b": 1.4, "c": 2.0}, "frequency_below_which_heat_is_carried_in_100_nm_grains_cm-1": {"50%": 53, "90%": 214}, "percent_of_heat_by_the_lowest_three_branches_in_100_nm_grains": 60, "lattice_thermal_diffusivity_mm2_per_s": 0.86, "isochoric_heat_capacity_MJ_per_m3_K": 2.43, "heat_carriers": {"median_free_path_nm": 26, "median_speed_km_per_s": 2.4, "median_lifetime_ps": 9.1, "percent_of_heat_capacity_that_carries_half_the_heat": 0.42}, "frequency_below_which_heat_is_carried_cm-1": {"50%": 41, "90%": 154}, "percent_of_heat_by_frequency_cm-1": {"0 to 50": 60, "50 to 100": 23, "100 to 150": 7, "150 to 200": 3, "200 to 250": 2, "250 to 300": 1, "over 300": 5}, "percent_of_heat_by_branch": {"1": 29, "2": 24, "3": 18, "4": 3, "5": 1, "6": 1, "7 to 132": 25}, "modes_that_carry_the_most_heat": [{"branch": 3, "at": "q = (1/3, 0, 0)", "equivalent_wavevectors": 6, "frequency_cm-1": 41, "speed_km_per_s": 5.1, "lifetime_ps": 17, "percent_of_heat": 13.3}, {"branch": 2, "at": "q = (1/3, 0, 0)", "equivalent_wavevectors": 6, "frequency_cm-1": 23, "speed_km_per_s": 3.0, "lifetime_ps": 30, "percent_of_heat": 8.5}, {"branch": 1, "at": "q = (1/3, 0, 0)", "equivalent_wavevectors": 6, "frequency_cm-1": 18, "speed_km_per_s": 2.4, "lifetime_ps": 46, "percent_of_heat": 8.2}, {"branch": 1, "at": "q = (0, 1/3, 1/5)", "equivalent_wavevectors": 6, "frequency_cm-1": 34, "speed_km_per_s": 2.8, "lifetime_ps": 16, "percent_of_heat": 4.0}, {"branch": 1, "at": "q = (1/3, 0, 1/5)", "equivalent_wavevectors": 6, "frequency_cm-1": 34, "speed_km_per_s": 2.6, "lifetime_ps": 14, "percent_of_heat": 3.2}, {"branch": 2, "at": "q = (1/3, 0, 1/5)", "equivalent_wavevectors": 6, "frequency_cm-1": 41, "speed_km_per_s": 3.2, "lifetime_ps": 8.6, "percent_of_heat": 2.9}, {"branch": 1, "at": "q = (1/3, 1/3, 0)", "equivalent_wavevectors": 6, "frequency_cm-1": 32, "speed_km_per_s": 2.2, "lifetime_ps": 22, "percent_of_heat": 2.7}, {"branch": 2, "at": "q = (0, 0, 1/5)", "equivalent_wavevectors": 2, "frequency_cm-1": 26, "speed_km_per_s": 2.5, "lifetime_ps": 25, "percent_of_heat": 2.5}], "heat_capacity_weighted_anharmonic_linewidth_percent_of_frequency": 2.6, "cubic_forces_at_classical_thermal_displacements_percent_of_harmonic": 15, "four_phonon_percent_of_heat_carrying_phonons_scattering": 5, "tunnelling_percent_of_conductivity": 24}, "ground_state": {"method": "r²SCAN+U", "program": "dft", "energy_above_hull_meV_per_atom": 1, "magnetic_order": "ferromagnetic", "kind_of_order_is_decided_in_this_method": false}, "notes_on_the_results": {"notes": ["The conductivity would be 4% higher without four-phonon scattering, and 1% higher in the relaxation-time approximation.", "Our own correction for the longest sound waves, which phono3py's mesh samples poorly, gives 14% of the conductivity.", "Tunnelling isn't calculated again for the mean values without four-phonon scattering, with one isotope of each element and in grains, but is held at 0.50 W/(m K).", "By the fitted force constants, the lowest optical mode at Γ is 65 cm⁻¹, with 74% of its kinetic energy on La (74% on La2), 15% on Mo (15% on Mo2) and 11% on O; and the lowest mode of the waves that double the cell, at q = (0, 1/2, 1) ≡ (1/2, 1/2, 0), is 41 cm⁻¹, moving the atoms mostly along c, with 47% of its kinetic energy on La (38% on La2), 31% on Mo (25% on Mo2) and 22% on O.", "A separate calculation of its harmonic spectrum, by frozen waves, found no imaginary mode at its own wavevectors.", "The remaining notes are on the crystal's structure and ground state.", "The magnetic order is undecided, since the lowest states are too close to rank with confidence.", "The gap depends on the order: in r²SCAN+U and on the same k-points, another state, with opposed spins and no net moment, has a gap that is 0.07 eV wider."]}, "run_times": {"this_property": ["Drawing of randomly displaced supercells: 6 s on 4 vCPUs (Intel Xeon).", "r²SCAN+U single point, 16 runs (spin-polarised): from 5 s (176 atoms, 4 k-points) to 15 s (220 atoms, 12 k-points) on one H100 GPU, summing to 2.0 min.", "r²SCAN+U single point, 5 runs (132 atoms, spin-polarised): from 2.1 min to 13 min (both of those: 4 k-points) on 4 vCPUs, summing to 35 min.", "r²SCAN+U single point (220 atoms, 12 k-points, spin-polarised): 6.3 min on 32 vCPUs (AMD EPYC).", "r²SCAN+U single point, 30 runs (spin-polarised): from 74 s (132 atoms, 6 k-points) to 5.3 min (220 atoms, 3 k-points) on 16 vCPUs, summing to 80 min.", "PBEsol+U single point (44 atoms, 20 k-points, spin-polarised): 3 s on one H100 GPU.", "PBEsol+U single point (44 atoms, 112 k-points, spin-polarised): 86 s on 4 vCPUs (AMD EPYC 9R45).", "PBEsol+U relaxation (44 atoms, 20 k-points, spin-polarised, 10 steps): 6 s on one H100 GPU.", "PBEsol+U single point with band energies (44 atoms, 112 k-points, bands at 33 k-points, spin-polarised): 36 s on 16 vCPUs (AMD EPYC).", "PBEsol+U single point with band energies, 2 runs (44 atoms, 112 k-points, spin-polarised): 2.9 min (bands at 25 k-points) and 3.0 min (bands at 19 k-points) on 4 vCPUs (Intel Xeon 6975P-C).", "PBEsol+U DFPT permittivity and Born charges with their ground state (44 atoms, 54 k-points, 96-point k-mesh for the field's response in a reduced basis, spin-polarised): 10 min on 32 vCPUs (AMD EPYC).", "phono3py and FourPhonon, phonon Boltzmann transport with three-phonon scattering and randomly sampled four-phonon processes, after a fit of force constants to given forces (44 atoms, 135 three-phonon q-points): 10 min on 16 vCPUs (Intel Xeon).", "Together these used 36 vCPU-hours and 2.1 min of an H100."]}}